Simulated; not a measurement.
{"formula": "Ca5Ge4", "space_group": "C2/m", "property": "vacancy", "of": {"defect": "Ge vacancy", "site": ["Ge", "4i", 0.3867, 0, 0.3902], "charge": 0}, "method": {"name": "r²SCAN supercell, relaxed in a fixed cell", "program": "dft", "known_error": "In 25 pure metals the vacancy's energy was 0.3 eV from the measured one on average and up to 1.1 eV off; no alloy or metallic compound was checked, and of magnetic compounds only two oxides, whose O vacancies were 0.3 and 0.9 eV too high."}, "notes": ["It is in a supercell of 54 atoms that repeats every 10.7 Å.", "Its cell was run without spin, so no moment was looked for.", "In the compound the chemical potential of Ge is at most its element's, and wherever it is lower, the vacancy costs less by as much.", "An element's sites are numbered in the order in which the structure lists them."], "structure": {"cell": {"a": 10.748, "b": 4.591, "c": 10.059, "beta": 111.4}, "sites": [["Ca", "2a", 0, 0, 0], ["Ca", "4i", 0.099, 0, 0.3946], ["Ca", "4i", 0.2412, 0, 0.8231], ["Ge", "4i", 0.3867, 0, 0.3902], ["Ge", "4i", 0.4519, 0, 0.1675]], "relaxed_in": "r²SCAN", "starting_structure": "a calculated one from the Alexandria database"}, "values": {"formation_energy_with_its_atom_put_in_its_element_eV": 1.81, "the_same_with_no_atom_moved_eV": 2.03, "element_as": "Ge (space group Fd-3m)", "change_of_net_moment_muB": null}, "ground_state": {"method": "r²SCAN", "program": "dft", "energy_above_hull_meV_per_atom": 30, "magnetic_order": "none"}, "notes_on_the_results": {"notes": ["Of the sites that DFT relaxed, the cheapest is Ge1.", "Relaxing moves the nearest atoms: 2 Ge by 0.01 Å inwards on average.", "A learned potential (PET-OMat) gave DFT its first guesses, and found no other low minimum by pushing the atoms around this vacancy. Also relaxed: Ge2, 0.78 eV higher (its largest move is Ge's 0.23 Å)."]}, "run_times": {"this_property": ["The learned potential PET-OMat, relaxations of a supercell with a vacancy (53 atoms, 2 defect positions): 37 s on 16 vCPUs (AMD EPYC).", "r²SCAN relaxation in a fixed cell, 3 runs (12 k-points): from 4.3 min (53 atoms, 5 steps) to 7.5 min (53 atoms, 7 steps) on 16 vCPUs, summing to 17 min.", "r²SCAN single point, 4 runs: from 52 s (9 atoms, 630 k-points) to 7.2 min (53 atoms, 105 k-points) on 16 vCPUs, summing to 10 min.", "r²SCAN single point (9 atoms, 72 k-points): 11 s on 4 vCPUs (Intel Xeon).", "Together these used 7.4 vCPU-hours.", "Its runs, timed or not, include those on the perfect crystal, but not any shared ones behind its element's energy."]}}